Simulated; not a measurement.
{"material": "amorphous Si₆₉Al₁₆Ti₁₅ oxide", "nominal_atomic_percent": {"Al": 5.48, "O": 65.75, "Si": 23.63, "Ti": 5.14}, "how_its_cells_were_made": "The learned potential PET-MAD-S 1.6 cooled 6 melts of about 102 atoms (starting temperature 4000 to 4500 K) at 87 to 98 K/ps, with its pressure corrected to DFT's, to 45% of their starting temperature, and then to 300 K in a few ps. VASP, in r²SCAN+rVV10 without spin, then relaxed each glass's atoms and volume at 0 K. Springs kept the hot anions from pairing. So fast a quench leaves more disorder than a real glass has, and the composition may really crystallise or unmix.", "cell": "Number 2 of 6. One cell's values scatter about the glass's.", "atoms_in_the_cell": {"Al": 6, "O": 67, "Si": 24, "Ti": 5}, "structure": {"method": "A learned potential's quench, last relaxed in r²SCAN+rVV10 by our DFT code.", "cubic_cell_side_angstrom": 11.186, "positions_angstrom": {"Al": [[10.31, 9.85, 10.51], [6.52, 4.92, 2.62], [9.19, 8.96, 1.48], [7.49, 10.69, 0.26], [7.11, 1.54, 8.62], [6.71, 10.22, 3.38]], "O": [[8.13, 5.15, 2.17], [0.18, 8.09, 4.57], [10.65, 4.83, 2.34], [9.51, 4.5, 7.48], [5.53, 7.02, 0.64], [9.59, 9.66, 6.13], [2.89, 3.69, 5.5], [4.05, 0.28, 10.59], [2.53, 1.12, 5.37], [3.37, 5.47, 0.18], [0.91, 6.17, 0.35], [6.63, 0.88, 10.23], [6.51, 3.17, 8.37], [6.2, 3.28, 3.54], [5.48, 4.51, 1.33], [1.59, 1.09, 10.44], [0.66, 2.82, 3.7], [5.15, 7.86, 5.71], [8.52, 0.86, 0.74], [10.49, 10.36, 1.19], [8.84, 6.96, 8.4], [3.01, 8.51, 5.03], [2.88, 0.73, 8.17], [8.8, 1.78, 8.05], [9.56, 6.16, 4.21], [4.66, 2.71, 10.11], [7.45, 8.99, 7.53], [6.1, 0.69, 3.55], [10.24, 11.12, 9.37], [0.19, 0.3, 4.81], [7.6, 4.45, 5.5], [10.75, 6.6, 6.6], [1.49, 3.63, 11.13], [7.86, 7.77, 5.27], [4.22, 8.45, 10.16], [7.26, 2.13, 5.8], [8.66, 9.42, 10.98], [6.11, 6.09, 3.83], [5.45, 1.66, 1.25], [10.71, 2.54, 9.71], [0.19, 1.39, 7.46], [6.71, 7.85, 9.7], [5.5, 5.16, 9.91], [11.04, 8.32, 10.39], [2.02, 4.65, 2.3], [11.03, 5.89, 9.16], [5.28, 4.62, 5.78], [7.27, 10.3, 5.14], [6.06, 9.7, 0.35], [3.83, 2.19, 3.3], [9.76, 1.13, 3.06], [2.0, 7.24, 9.39], [6.31, 0.4, 7.57], [3.45, 8.47, 7.68], [4.96, 2.18, 5.57], [3.99, 4.09, 7.98], [7.96, 9.89, 2.28], [9.92, 2.52, 5.35], [3.18, 6.12, 6.45], [6.52, 6.46, 7.37], [5.29, 9.21, 3.36], [9.61, 7.37, 1.89], [1.17, 9.94, 6.77], [2.18, 9.88, 9.6], [11.05, 1.79, 1.0], [4.63, 10.52, 5.56], [0.81, 5.42, 4.54]], "Si": [[7.33, 7.53, 8.28], [3.6, 7.65, 6.33], [10.02, 5.98, 7.92], [2.95, 8.5, 9.22], [3.45, 2.3, 4.88], [4.97, 5.54, 0.23], [10.76, 1.7, 4.21], [5.2, 3.83, 9.05], [5.18, 1.39, 10.87], [9.45, 5.92, 2.59], [0.63, 2.31, 10.88], [4.52, 9.12, 4.74], [2.71, 0.22, 9.71], [3.8, 4.63, 6.48], [5.38, 1.94, 2.83], [5.67, 8.32, 10.85], [9.92, 0.74, 1.49], [1.94, 4.98, 0.71], [0.6, 6.94, 10.15], [8.06, 9.16, 6.05], [0.73, 4.41, 3.26], [10.93, 6.57, 4.99], [10.3, 1.37, 8.67], [6.28, 3.37, 5.27]], "Ti": [[6.03, 0.48, 5.87], [1.65, 0.51, 6.85], [8.76, 3.2, 6.49], [6.71, 6.36, 5.48], [0.03, 9.71, 5.41]]}}, "density": {"method": "The volume that VASP's r²SCAN+rVV10 gave after the learned potential's quench.", "known_error": "It was 4% from the measured density (root mean square) in 45 oxide glasses and dense films.", "g_per_cm3": 2.55}, "thermal_conductivity": {"method": "Calculated by the harmonic theory of Allen and Feldman, in r²SCAN+rVV10 without spin, by our plane-wave PAW DFT code. That relaxed the cell's atoms again at its volume, to 0.003 eV/Å, and found its force constants by perturbation theory, at 500 eV and Γ. They were interpolated to 4×4×4 wavevectors, with the long-ranged forces of the Born charges. A mode's diffusivity sums its couplings to the others by the heat flux, and we gave that sum's delta function a Gaussian's standard deviation of 1.4 meV, which is four spacings of the lower half of the modes. The modes have Bose–Einstein statistics, and the structure is frozen at every temperature. Anharmonicity, the long free paths of sound waves, any electrons' heat and a film's interfaces are left out.", "known_error": "It usually reads low, and it failed its check on films. For about 55 bulk oxide glasses at room temperature, it gave a median 0.8 of the measured value, and 0.65 to 1.1 for eight in ten. About a quarter of those were measured as diffusivities, which we multiplied by our own heat capacities. For 19 oxide and nitride films the median was 0.8 too, but that range was 0.5 to 1.6, and it predicted the changes between one laboratory's films no better than assuming none. In–Zn and In–Ga–Zn oxides read 0.45 to 0.75, and no oxide of Hf or Zr could be checked. Other temperatures are nearly unchecked, and the cold values can be much lower still, as Si₃N₄'s was at 100 K.", "at_300_k_w_per_m_k": 0.909, "along_x_y_and_z_at_300_k_w_per_m_k": [0.776, 1.03, 0.922], "by_temperature_w_per_m_k": {"100 K": 0.445, "150 K": 0.622, "200 K": 0.747, "250 K": 0.839, "300 K": 0.909, "400 K": 1.01, "500 K": 1.07, "600 K": 1.11}}, "dielectric_response": {"method": "Perturbation theory in r²SCAN+rVV10 by our DFT code, on a shifted 2×2×2 mesh, with the ions' part from the harmonic modes at Γ. One soft mode can dominate that part in a cell.", "known_error": "These weren't themselves checked against measurements. In 356 oxide cells both constants were a median 2% above those of a method in VASP, whose static constant erred by about 25% against measured oxides. That one was 1.6 to 1.8 times too high for five of nine films with much La or Zr, and only 0.4 to 0.6 of the four highest measured constants, those of Nb₂O₅, SrTa₂O₆, LaLuO₃ and a bismuth borate.", "electronic_dielectric_constant": 2.54, "static_dielectric_constant": 6.3, "mean_born_charges_e": {"Al": 2.72, "O": -1.74, "Si": 3.35, "Ti": 4.0}}, "run_times": ["r²SCAN+rVV10 relaxation, perturbation theory with a field and Allen–Feldman sums in our DFT code (102 atoms): 836 s on 16 vCPUs (AMD EPYC)."]}